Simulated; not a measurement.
{"formula": "Na2NpSnO6", "space_group": "P2_1/c", "property": "effective masses", "method": {"name": "r²SCAN without spin–orbit coupling or phonons, as the bare bands' conductivity masses, averaged over each edge's carriers at 300 K", "program": "The DFT code and BoltzTraP2 26.3.1"}, "notes": ["A carrier's mass is the harmonic mean over directions.", "The distance to the next band is the least at one k-point, among the states within 0.1 eV of the edge.", "The moments are held in their order, which a real crystal may have lost at 300 K. Another order, even of nearly the same energy, can halve or double a heavy mass.", "Values are capped at 50 mₑ. A heavier mass is only rough, and the interpolation's noise can make it far too light.", "In reality an actinide's 5f bands are much changed by spin–orbit coupling and by correlation, which are left out, so the figures for any edge that is made of them are only a rough guide.", "Coordinates of k are in the reciprocal axes of the conventional cell.", "The remaining notes are on the crystal's structure and ground state.", "A partly filled 5f shell has several states in r²SCAN, and a calculation can end in one that is up to 0.1 eV per atom above the lowest, with another gap and another ranking of the magnetic orders.", "The ground state's moments on neptunium are the spins alone, without the orbital moments that spin–orbit coupling brings. The real moments on neptunium, and their order, may be quite different, or they may vanish.", "r²SCAN puts the filled 5f levels of neptunium too high and the empty ones too low, so the real gap may be much wider than r²SCAN's, as it was by 1.5 to 2 eV in our tests of three dioxides.", "With spin–orbit coupling a gap in r²SCAN is usually too narrow, so it needn't be nearer the real one than the gap without.", "r²SCAN can choose the wrong magnetic order, or give one to a crystal that really has none."], "caution": "Some of these results are doubtful; see the notes after them.", "structure": {"cell": {"a": 5.584, "b": 5.698, "c": 9.733, "beta": 124.9}, "sites": [["Na", "4e", 0.259, 0.0372, 0.7506], ["Np", "2a", 0, 0, 0], ["Sn", "2d", 0.5, 0, 0.5], ["O", "4e", 0.1606, 0.0259, 0.2502], ["O", "4e", 0.25, 0.7059, 0.0469], ["O", "4e", 0.3425, 0.2055, 0.0457]], "relaxed_in": "r²SCAN", "starting_structure": "a calculated one from the Alexandria database"}, "values": {"electron_mass_mₑ": 2.2, "electron_masses_by_direction_mₑ": {"along b": 1.4, "along a": 2.1, "normal to the ab plane": 5.2}, "electron_density_of_states_mass_mₑ": 2.3, "effective_density_of_conduction_states_at_300_K_per_cm3": 8.7e+19, "conduction_bottom_at": "zone-boundary point k = (0, 0.5, 0.5)", "distance_to_the_next_conduction_band_of_its_spin_eV": 0.08, "hole_mass_mₑ": "over 50", "hole_masses_by_direction_mₑ": {"along a": "over 50", "along b": "over 50", "normal to the ab plane": "over 50"}, "hole_density_of_states_mass_mₑ": 38, "effective_density_of_valence_states_at_300_K_per_cm3": 6e+21, "valence_top_at": "zone-boundary point k = (0, 0.5, 0.5)", "distance_to_the_next_valence_band_of_its_spin_eV": 0.37}, "ground_state": {"method": "r²SCAN", "program": "dft", "energy_above_hull_meV_per_atom": 29, "magnetic_order": "antiferromagnetic"}, "notes_on_the_results": {"notes": ["Holes, whose edge lies at the zone-boundary point k = (0, 0.5, 0.5): 1100 mₑ along a, 3200 along b and 34000 normal to the ab plane, with a harmonic mean of 2400. Their density-of-states mass, with all bands and valleys, is 38.4 mₑ. At the edge's own wavevector, the next band of its spin lies 0.44 eV lower. Among the states within 0.1 eV of the edge, that vertical distance falls to about 0.37 eV.", "HSE06 puts the valence top at zone-boundary point k = (0.5, 0, 0), so the holes' masses may differ from these.", "The gap of these bands, 1.98 eV, is well under HSE06's, 3.42, so their edges may be other states than the real ones, or have other shapes."], "on_the_method": {"known_error": "We have no test on magnets or on bands as narrow as its holes', whose masses depend strongly on the functional, and whose real carriers often hop as small polarons."}}, "run_times": {"this_property": ["r²SCAN single point with band energies, 5 runs (20 atoms, 150 k-points, spin-polarised): from 51 s (bands at 248 k-points) to 2.8 min (bands at 320 k-points) on 16 vCPUs, summing to 8.4 min.", "BoltzTraP2, band interpolation and Boltzmann transport (20 atoms, 18 bands, 612 irreducible k-points): 11 s on 4 vCPUs (Intel Xeon).", "Together these used 2.3 vCPU-hours."]}}